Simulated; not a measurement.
{"formula": "SrPbO3", "space_group": "Pnma", "property": "relaxed structure and ground state", "method": {"name": "RPBE", "program": "dft", "in_general": "The crystal is relaxed with density functional theory in a plane-wave PAW code, using RPBE, a GGA functional, with spin. DFT starts from a learned potential's guess (PET-MAD or PET-OMat) where that lies near the starting structure, and from the starting structure too where the guess goes far. A few collinear magnetic orders are tried wherever a moment survives, and the relaxation keeps the starting symmetry unless such an order lowers it. All this is at 0 K, for perfectly ordered crystals, without zero-point energy, spin–orbit coupling, a Hubbard U or long-range dispersion forces."}, "values": {"volume_Å3_per_atom": 15.87, "density_g_per_cm3": 7.18, "formation_energy_eV_per_atom": -1.546, "band_gap_eV": 0.72, "least_direct_gap_eV": 0.78, "magnetic_order": "none"}, "structure": {"cell": {"a": 6.162, "b": 8.565, "c": 6.012}, "sites": [["Sr", "4c", 0.0504, 0.25, 0.4864], ["Pb", "4a", 0, 0, 0], ["O", "4c", 0.4578, 0.25, 0.6026], ["O", "8d", 0.2042, 0.5546, 0.7008]], "relaxed_in": "RPBE", "starting_structure": "a measured one from the Crystallography Open Database", "before_relaxation": {"space_group": "Pnma", "cell": {"a": 5.964, "b": 8.32, "c": 5.86}, "sites": [["Sr", "4c", 0.0453, 0.25, 0.4879], ["Pb", "4a", 0, 0, 0], ["O", "4c", 0.4654, 0.25, 0.6129], ["O", "8d", 0.204, 0.553, 0.7046]]}}, "measured": ["Measured at an unlisted temperature: a = 5.964 Å, b = 8.320 Å and c = 5.860 Å (Zeitschrift für Naturforschung B 30, 277, 1975; COD 2002889). The relaxed volume is 9.1% larger. In the measured cell, the relaxed fractional coordinates put every atom within 0.08 Å of its measured place."], "notes_on_the_results": {"notes": ["Relaxed SrPbO₃: space group Pnma, 20 atoms in the primitive cell, 15.87 Å³ per atom, 7.18 g/cm³", "Neighbours: Sr has 8 O at 2.54 to 3.06 Å [1 more O at 3.59 Å]. Pb has 6 O at 2.24 Å [PbO₆ octahedron]. O1 has 2 Pb at 2.24 Å (145° apart) and 2 Sr at 2.54 and 2.61 Å. O2 has 2 Pb at 2.24 Å (148° apart) and 3 Sr (1 at 2.56, 1 at 2.83 and 1 at 3.06 Å). The shortest Sr–Pb distance is 3.50 Å.", "Formation energy: −1.546 eV per atom, from fcc Sr (space group Fm-3m, ferromagnetic in RPBE, unlike the real metal), fcc Pb (space group Fm-3m) and O₂ molecules.", "Magnetism: no moments survive from a start with parallel spins.", "Band gap (RPBE): 0.72 eV, indirect, from the zone-boundary point k = (0.5, 0, 0.5) to Γ. The least direct gap is 0.78 eV, at Γ. Here k is in the reciprocal axes of the conventional cell."]}, "run_times": {"this_calculation": ["RPBE single point, 2 runs (20 atoms): 13 s (108 k-points) and 17 s (36 k-points, spin-polarised) on 4 vCPUs (Intel Xeon).", "RPBE relaxation (20 atoms, 72 k-points, 7 steps): 10 s on 16 vCPUs (AMD EPYC).", "RPBE single point with band energies (20 atoms, 72 k-points, bands at 102 k-points): 9 s on 16 vCPUs (AMD EPYC).", "RPBE single point with band energies, 2 runs (20 atoms, 72 k-points): 10 s (bands at 15 k-points) and 12 s (bands at 7 k-points) on 4 vCPUs (Intel Xeon).", "Together these used 8.5 vCPU-minutes."]}}